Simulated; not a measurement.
{"formula": "Mg4RuIrSi2", "space_group": "P-6m2", "property": "orbital make-up of the electronic states", "method": {"name": "r²SCAN, with Löwdin's projections of the states", "program": "our DFT code", "known_error": "In our tests on 61 crystals, our DFT code and VASP agreed within 0.05 eV on a centre and 1 point on a share nine times in ten, but another choice of orbitals often changes a share by 10 to 60% of itself, and typically moves a centre by 0.1 eV, or by 0.3 for an early metal's d and 0.7 for a metal's p."}, "notes": ["Our DFT code projects the states on free atoms' orbitals, made orthogonal by Löwdin's method, and our own script averages over energy, so counts and shares are approximate.", "A shell's centre is the mean energy of the middle 80% of its filled states, over all its element's atoms, and its marks are the means around their 10% and 90% points. Its count includes its share of the bonds, so a formally empty shell has one too.", "Energies are from the Fermi level, and states are counted down to −12 eV, or −17 for Si 3p. A shell may have gaps between its marks, so its centre is a mean and needn't be a level. Weight in a distant band can pull a mark far out, and the centre too.", "Densities of states are of both spins, and are converged to about 5%, except beside narrow peaks and in dips. Those at the Fermi level are averaged over about 0.1 eV, so beside a steep edge they take in its tail.", "The rest of the states lies in shells that aren't named, such as most elements' outer s, or in no orbital, as between the atoms. Most metals' empty p shells aren't projected on, so their neighbours' counts and shares take in part of that weight.", "These states are calculated without spin–orbit coupling, which would split Ir 5d."], "structure": {"cell": {"a": 4.144, "c": 9.018}, "sites": [["Mg", "2g", 0, 0, 0.3343], ["Mg", "2h", "1/3", "2/3", 0.1665], ["Ru", "1a", 0, 0, 0], ["Ir", "1d", "1/3", "2/3", 0.5], ["Si", "1e", "2/3", "1/3", 0], ["Si", "1f", "2/3", "1/3", 0.5]], "relaxed_in": "r²SCAN", "starting_structure": "a calculated one from the Open Quantum Materials Database"}, "values": {"filled_shells": {"Ru 4d": {"electrons_per_atom": 7.9, "centre_eV": -2.12, "lower_mark_eV": -4.3, "upper_mark_eV": -0.7}, "Ir 5d": {"electrons_per_atom": 8.5, "centre_eV": -3.12, "lower_mark_eV": -5.1, "upper_mark_eV": -1.3}, "Si 3p": {"electrons_per_atom": 3.3, "centre_eV": -3.51, "lower_mark_eV": -5.7, "upper_mark_eV": -0.6}}, "states_at_the_fermi_level_per_eV_per_atom": 0.43, "mean_states_per_eV_per_atom_in_ranges_from_the_fermi_level": {"−1.5 to 0 eV": 0.55, "−0.3 to 0 eV": 0.6, "0 to 0.3 eV": 0.29, "0 to 1.5 eV": 0.19}, "shares_at_the_fermi_level_percent": {"Si 3p": 29, "Ru 4d": 22, "Ir 5d": 12, "the rest": 36}, "states_at_the_fermi_level_per_eV_per_atom_of_its_element": {"Ru 4d": 0.77, "Ir 5d": 0.41, "Si 3p": 0.5}}, "ground_state": {"method": "r²SCAN", "program": "our DFT code", "energy_above_hull_meV_per_atom": 24, "magnetic_order": "none"}, "notes_on_the_results": {"notes": ["Within 1.5 eV of the Fermi level the density of states, per eV and atom and averaged over about 0.1 eV, is highest (0.75) at −1.45 eV. Within 1.5 eV of the Fermi level it is lowest (0.13) at +1.00 eV."]}, "run_times": {"this_property": ["Our DFT code, r²SCAN single point with density of states (8 atoms, 400 k-points, 2,592-point k-mesh for the density of states): 48 s on 4 vCPUs (AMD EPYC)."]}}